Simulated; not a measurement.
{"formula": "ErCu(TeO3)2Br", "space_group": "P2_1/c", "property": "altermagnetism and spin splitting", "method": {"name": "r²SCAN+U (U = 3 eV on Cu)", "program": "our DFT code", "known_error": "Its classing of a given order agreed with a second analysis for all 137 antiferromagnets in our tests, so it is as sure as the calculated order and structure."}, "notes": ["These values belong to the calculated collinear order, which may well not be the real one, and another order would have others.", "The class leaves out the moments of the 4f electrons that are held in the core, and so holds only while those have no order of their own.", "The values leave out spin–orbit coupling.", "The remaining notes are on the crystal's structure and ground state.", "Er is calculated as trivalent, with its 4f electrons held in the core, so their moment and levels are left out. Its PAW file is pslibrary's, regenerated with an added f projector that was set by agreement with VASP.", "In our tests on ten oxides and oxychlorides of divalent Cu, the gap in r²SCAN with a U missed measured ones by 0.4 eV on average, and was from 1.0 too narrow to 0.4 too wide.", "The ground state leaves out spin–orbit coupling, which may narrow its gap.", "r²SCAN+U can choose the wrong magnetic order, or give one to a crystal that really has none."], "structure": {"cell": {"a": 5.381, "b": 14.883, "c": 9.304, "beta": 97.63}, "sites": [["Er", "4e", 0.247, 0.0878, 0.4817], ["Cu", "4e", 0.2362, 0.2316, 0.1969], ["Te", "4e", 0.2528, 0.6425, 0.7731], ["Te", "4e", 0.2624, 0.5975, 0.279], ["Br", "4e", 0.2403, 0.103, 0.9599], ["O", "4e", 0.0045, 0.1708, 0.6149], ["O", "4e", 0.0184, 0.6836, 0.2012], ["O", "4e", 0.122, 0.5208, 0.1305], ["O", "4e", 0.3816, 0.5394, 0.8747], ["O", "4e", 0.4735, 0.1458, 0.3116], ["O", "4e", 0.4912, 0.208, 0.6109]], "relaxed_in": "r²SCAN+U (U = 3 eV on Cu)", "starting_structure": "a measured one from the Crystallography Open Database"}, "values": {"is_altermagnet_without_4f_moments": false, "largest_spin_moment_within_a_sphere_without_4f_moments_μB": 0.71, "best_other_order_less_best_altermagnet_meV_per_magnetic_atom": -3.8}, "ground_state": {"method": "r²SCAN+U", "program": "our DFT code", "energy_above_hull_meV_per_atom": 0, "magnetic_order_without_4f_moments": "antiferromagnetic"}, "notes_on_the_results": {"notes": ["In the calculated order, spins are opposed in all of the Cu–Cu pairs at 4.68 Å and in all at 5.38 Å. The real crystal's pattern can be another.", "It isn't an altermagnet, since a translation takes one spin's atoms to the other's, which makes the two spins' bands the same at every k-point. Of the orders that were searched, the best altermagnet lies 3.8 meV per Cu higher. That compares the best order of each sort on the structure and k-points of the search's rougher runs, and so leaves out what each gains by relaxing."]}}